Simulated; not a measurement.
{"formula": "Cd6FeO8", "space_group": "I4/mmm", "property": "orbital make-up of the electronic states", "method": {"name": "r²SCAN+U (U = 2.5 eV on Fe), with Löwdin's projections of the states", "program": "our DFT code", "known_error": "In our tests on eleven compounds of Cr to Ni, VASP's U, which acts on other orbitals than our DFT code's, gave the d states 1 to 9 points more of the valence edge, in one made the lowest empty state another band's, and moved the d states' centre up by up to 0.4 eV and the anion's p down by up to 0.6 in the five where those were compared, while another choice of orbitals often changes a share by 10 to 60% of itself."}, "notes": ["Our DFT code projects the states on free atoms' orbitals, made orthogonal by Löwdin's method, and our own script averages over energy, so counts and shares are approximate.", "A shell's centre is the mean energy of the middle 80% of its filled states, over all its element's atoms, and its marks are the means around their 10% and 90% points. Its count includes its share of the bonds, so a formally empty shell has one too.", "What a shell has below the lowest energy that is counted, as in the 2s bands of N, O and F, is left out, so its count can be short.", "In our tests against measurement (in arXiv:1505.05245 and arXiv:2007.11150), r²SCAN put the d states of Zn and Cd 1.6 to 3.2 eV too high.", "Energies are from the valence-band top, and states are counted down to −12 eV, or −17 for Cd 4d. A shell may have gaps between its marks, so its centre is a mean and needn't be a level. Weight in a distant band can pull a mark far out, and the centre too.", "The U lowers the filled states of the shell that it acts on and raises the empty ones, so these figures depend on its size.", "The shares of the highest filled and the lowest empty state are means over any states that are degenerate with them. Those within 0.3 eV can differ, since a flatter band nearby can outweigh that state.", "The rest of the states lies in shells that aren't named, such as most elements' outer s, or in no orbital, as between the atoms. Most metals' empty p shells aren't projected on, so their neighbours' counts and shares take in part of that weight.", "The remaining notes are on the crystal's structure and ground state.", "In our tests on oxides, the gap in r²SCAN with a U missed measured ones by 0.5 eV on average, and was about as often too wide as too narrow.", "r²SCAN+U can choose the wrong magnetic order, or give one to a crystal that really has none.", "With a U, an order of the d orbitals can distort a crystal far more than it really does."], "caution": "The crystal's structure or ground state is in some doubt; see the notes after the results.", "values": {"filled_shells": {"Cd 4d": {"electrons_per_atom": 9.9, "centre_eV": -7.16, "lower_mark_eV": -7.8, "upper_mark_eV": -5.6}, "Fe 3d": {"electrons_per_atom": 5.6, "centre_eV": -6.04, "lower_mark_eV": -7.7, "upper_mark_eV": -2.7}, "O 2p": {"electrons_per_atom": 5.2, "centre_eV": -2.74, "lower_mark_eV": -6.2, "upper_mark_eV": -0.8}}, "shares_within_0.3_eV_of_the_valence_band_top_percent": {"O 2p": 83, "Cd 4d": 8, "Fe 3d": 7, "the rest": 2}, "shares_within_0.3_eV_of_the_conduction_band_bottom_percent": {"O 2p": 68, "Fe 3d": 26, "Cd 4d": 1, "the rest": 6}, "shares_of_the_highest_filled_state_percent": {"O 2p": 86, "Cd 4d": 13, "the rest": 1}, "shares_of_the_lowest_empty_state_percent": {"O 2p": 65, "Fe 3d": 26, "Cd 4d": 1, "the rest": 8}, "other_spins_edge_below_the_valence_band_top_eV": 0.09, "other_spins_edge_above_the_conduction_band_bottom_eV": 0.32, "top_and_bottom_have_opposite_spins": true}, "structure": {"cell": {"a": 6.512, "c": 9.435}, "sites": [["Cd", "4c", 0, 0.5, 0], ["Cd", "8f", 0.25, 0.25, 0.25], ["Fe", "2a", 0, 0, 0], ["O", "4d", 0, 0.5, 0.25], ["O", "4e", 0, 0, 0.2268], ["O", "8h", 0.2071, 0.2071, 0]], "relaxed_in": "r²SCAN+U (U = 2.5 eV on Fe)", "starting_structure": "a calculated one, made by putting other elements into a structure from the Materials Project or the Crystallography Open Database and relaxing it with the learned potential PET-OMat"}, "ground_state": {"method": "r²SCAN+U", "program": "our DFT code", "energy_above_hull_meV_per_atom": 47, "magnetic_order": "ferromagnetic"}, "notes_on_the_results": {"notes": ["The remaining notes are on the crystal's structure and ground state.", "The crystal's relaxation began in space group Fm-3m with 15 atoms in the primitive cell, and didn't keep that symmetry.", "The electrons with a U may settle in several states, and this is the lowest that a search found in this cell."]}, "run_times": {"this_property": ["Our DFT code, r²SCAN+U single point with density of states (15 atoms, 6×6×6 k-mesh, 12×12×12 k-mesh for the density of states, spin-polarised): 24 s on 16 vCPUs (AMD EPYC)."]}}